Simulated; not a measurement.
{"formula": "Ca3Al2Si3O12", "space_group": "Ia-3d", "property": "relaxed structure and formation energy", "method": {"name": "r²SCAN", "program": "dft", "known_error": "On oxides and halides in our tests, it missed measured formation enthalpies by 0.07 eV per atom and volumes by 1% on average. Its competing phases and elements may have used any of our builds. Put on one zero, their energies agreed within 0.13 meV per atom in nine of ten, but about one magnetic run in fifty ended in another state."}, "notes": ["A learned potential took the relaxation's first steps, and DFT finished it. No distortion of lower symmetry was looked for, except any that an order of spins or orbitals brings, so the crystal may be unstable against one.", "The hull is built from a list of measured and predicted phases of these elements, in the same method. Most of those were relaxed by a learned potential and then loosely by DFT, which in a few left the potential's cell as it was.", "The formation energy is relative to fcc Ca, fcc Al, diamond Si and O₂ molecules.", "Our list of phases has no other structure of this formula, so none was compared.", "The gap in r²SCAN is typically 20 to 30% too narrow, by our tests."], "structure": {"cell": {"a": 11.846}, "sites": [["Ca", "24c", 0.125, 0, 0.25], ["Al", "16a", 0, 0, 0], ["Si", "24d", 0.375, 0, 0.25], ["O", "96h", 0.0383, 0.0451, 0.6512]], "relaxed_in": "r²SCAN", "before_relaxation": {"source": "a measured one from the Crystallography Open Database", "space_group": "Ia-3d", "cell": {"a": 11.847}, "sites": [["Ca", "24c", 0.125, 0, 0.25], ["Al", "16a", 0, 0, 0], ["Si", "24d", 0.375, 0, 0.25], ["O", "96h", 0.0382, 0.0453, 0.6514]]}}, "values": {"formation_energy_eV_per_atom": -3.312, "energy_above_hull_meV_per_atom": 0, "cohesive_energy_eV_per_atom": 6.39, "band_gap_eV": 5.87, "gap_is_direct": true, "least_direct_gap_eV": 5.87, "density_g_per_cm3": 3.6, "volume_Å3_per_atom": 10.39, "magnetic_order": "none", "dimensions_of_bonding": 3, "is_polar": false, "nearest_neighbours_Å": {"Si–O": 1.65, "Al–O": 1.92, "Ca–O": 2.32}, "neighbours": {"Ca": "8 O (4 at 2.32 and 4 at 2.49 Å)", "Al": "6 O at 1.92 Å [AlO₆ octahedron]", "Si": "4 O at 1.65 Å [SiO₄ tetrahedron, angles 103 to 113°]", "O": "1 Si at 1.65 Å, 1 Al at 1.92 Å (Si–O–Al 136°) and 2 Ca at 2.32 and 2.49 Å"}, "shortest_distances_of_other_pairs_Å": {"Ca–Si": 2.96, "Ca–Al": 3.31, "Al–Si": 3.31, "Ca–Ca": 3.63, "Si–Si": 3.63}, "lowest_mixture_of_other_formulas": [{"formula": "CaSiO3", "space_group": "P-1", "share_of_atoms": 0.75, "formation_energy_eV_per_atom": -3.277, "structure_is_from": "the Materials Project"}, {"formula": "Al2O3", "space_group": "R-3c", "share_of_atoms": 0.25, "formation_energy_eV_per_atom": -3.308, "structure_is_from": "the Materials Project"}], "energy_above_that_mixture_meV_per_atom": -28}, "measured": ["Measured at 293 K: a = 11.847 Å (Geiger and Armbruster, American Mineralogist 82, 740, 1997; COD 9001868). The relaxed volume is the same. In the measured cell, the relaxed fractional coordinates put every atom within 0.01 Å of its measured place.", "The measured bulk modulus is 168.4 GPa, at room temperature, by Brillouin spectroscopy, on a natural single crystal (Bass, Journal of Geophysical Research, 1989).", "The measured slope of the bulk modulus with pressure is 4.41, for the adiabatic bulk modulus, at room temperature, by Brillouin spectroscopy, on a polycrystal with 179 nm grains (Zhang et al., Scientific Reports, 2021).", "The measured isotropic shear modulus is 108.9 GPa, at room temperature, by Brillouin spectroscopy, on a natural single crystal (Bass, Journal of Geophysical Research, 1989).", "The measured isotropic Poisson's ratio is 0.234, from the bulk and shear moduli (assessed by Schmitt, Treatise on Geophysics, 2015).", "The measured hardness is 11.3 GPa, a Knoop hardness, under 0.98 N, by indentation, on polycrystals with grains over 200 nm (Irifune et al., Nature Communications, 2016).", "The measured longitudinal speed of sound is 9.33 km/s, from the bulk and shear moduli (assessed by Schmitt, Treatise on Geophysics, 2015).", "The measured transverse speed of sound is 5.5 km/s, from the shear modulus (assessed by Schmitt, Treatise on Geophysics, 2015).", "The measured Debye temperature is 816 K, from the elastic constants, on a single crystal (assessed by Robie, USGS Open-File Report 88-663, 1988).", "The measured heat capacity is 16.51 J/(K·mol of atoms), at 298 K (assessed by Robie and Hemingway, U.S. Geological Survey Bulletin 2131, 1995).", "The measured standard entropy is 13.01 J/(K·mol of atoms), at 298 K (assessed by Robie and Hemingway, U.S. Geological Survey Bulletin 2131, 1995).", "The measured linear thermal expansion is 6.93 × 10⁻⁶/K, at 298 K, by x-ray diffraction, on a single crystal (Milani et al., American Mineralogist, 2017).", "The measured refractive index is 1.734, for sodium light, at 298 K, by matching an immersion liquid, on fine grains (Skinner, 1956).", "The measured elastic constants are C₁₁ = 322 GPa, C₁₂ = 91 GPa and C₄₄ = 105 GPa, extrapolated from a composition of 99% grossular, at room temperature, by Brillouin scattering, on a single crystal (quoted by Erba et al., Physics and Chemistry of Minerals, 2014).", "Measured: density 3.6 g/cm³ (grossular).", "Measured: density 3.594 g/cm³ (grossular garnet).", "Measured: density 3.59 g/cm³ (grossularite).", "Measured: formation enthalpy -6632.8 kJ/mol (grossular, 298 K, calorimetry).", "Measured: formation enthalpy -6632.9 kJ/mol (grossular, 298 K).", "Measured: formation enthalpy -6624.9 kJ/mol (grossularite, 298.15 K).", "Measured: volume 10.44 Å³/atom (diffraction).", "Measured: volume 10.37 Å³/atom (100 K, diffraction).", "Measured: volume 10.38 Å³/atom (diffraction)."], "notes_on_the_results": {"notes": ["Through its 8 O, Ca shares edges with 4 Ca, 4 Al and 2 Si, and corners with 4 Si. Through its 6 O, Al shares edges with 6 Ca, and corners with 6 Si. Through its 4 O, Si shares edges with 2 Ca, and corners with 4 Ca and 4 Al.", "The relaxed crystal is itself among the listed phases, one from the Materials Project, and the Materials Project or the COD lists a sample in its space group.", "No moments survive from a start with parallel spins.", "The band gap is direct, at Γ."]}, "run_times": {"relaxation_and_ground_state": ["The learned potential PET-MAD, first guess at the structure, which DFT may not use (80 atoms): 11 s on 4 vCPUs (Intel Xeon).", "r²SCAN single point, 2 runs (80 atoms): 74 s (4×4×4 k-mesh) and 98 s (3×3×3 k-mesh, spin-polarised) on 4 vCPUs (Intel Xeon).", "r²SCAN relaxation (80 atoms, 3×3×3 k-mesh, 4 steps): 10 s on 16 vCPUs (AMD EPYC).", "r²SCAN single point with band energies (80 atoms, 3×3×3 k-mesh, bands at 8 k-points): 38 s on 4 vCPUs (Intel Xeon 6975P-C).", "r²SCAN single point with band energies, 2 runs (80 atoms, 3×3×3 k-mesh): 9 s (bands at 2 k-points) and 54 s (bands at 8 k-points) on 16 vCPUs.", "Together these used 34 vCPU-minutes."]}}